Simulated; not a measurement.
{"case": "Mo in place of Ti at the interface of TiC(111) on 4H-SiC(000-1)", "method": "The results below are calculated by density functional theory, and not measured. Each follows the name of its functional. The learned potential PET-MAD relaxed 28 starting structures. From its lowest, r²SCAN in our DFT code (PAW, 500 eV, Gaussian smearing of 0.1 eV) relaxed 3 to 0.02 eV/Å on a shifted 4×4 k-mesh, and gave the listed sites' values on 8×8. The slab has a dipole correction. Its two ends are held, at the distance that PET-MAD's relaxation or else the clean cell gave, unless r²SCAN's stress across it was over 0.3 GPa and so reset that. HSE06, also in our DFT code, ran on the whole cell at r²SCAN's structures. Its value is its difference from r²SCAN on 5×5, added to r²SCAN's. Taking that on 4×4 instead moves the energies and shifts that are given by up to 0.04 eV. For 2 of HSE06's sites our DFT code warned that a state with a gap or unpaired electrons might lie lower, which wasn't pursued. Band edges are the bulk crystal's in the same functional, placed in the cell by the potential at its atoms. For the lower density, only each region's lowest site, and any undistorted rival of a distorted one, were relaxed again by r²SCAN in a wider cell, with spin where they had it and values on 3×3. The meshes leave a change of under about 0.03 eV between the densities unresolved. A site has spin only where a moment is given. Nothing has spin–orbit coupling.", "check_against_measurements": "Too few measurements were found to check this method on compounds: r²SCAN missed 5 measured shifts of the barrier, all but one by hydrogen at an unknown density, by 0.06 eV (root mean square), against 0.14 eV for guessing no change. At contacts on Si and Ge the same method failed its checks of both segregation energies and shifts. No measurement tested a segregation or partition energy at a contact on a compound, which site is lowest, the barriers themselves, or any value in HSE06 or at the lower density.", "numerical_checks": "In 24 cases at contacts, r²SCAN single points in VASP came within 0.08 eV of our DFT code's for one segregation energy each and any shift, and a finer k-mesh moved those by up to 0.04 eV. A longer search found no lower site for that energy but for a form of Se in Si that only a dense sheet can take. A slab thinner by a fifth moved four dopants' energies at one contact by up to 0.07 eV from the semiconductor's interior and 0.13 eV from the metal's.", "limits": "This is one ordered interface at 0 K, with one dopant atom in each cell. It has no steps, dislocations, vacancies, clusters or second phases, which can dominate a real sample, and nothing tests whether so much of the dopant would dissolve.", "interface": "Calculated figures here are r²SCAN's, unless another method is named. TiC (rock salt, space group Fm-3m, with a = 4.33 Å before straining) is laid with its (111) face on 4H-SiC(000-1), and its [−1 0 1] direction along the semiconductor's [1 1 −2 0]. The semiconductor has r²SCAN's own lattice, and the contact is strained to fit it, by +0.6% both along that direction and across it. That leaves it under a mean tension of 2.2 GPa, which a relaxed film lacks. That stress lowers a dopant's energy inside the contact by about 0.07 eV for each 5 Å³ that it adds, and does the opposite for one that shrinks the crystal. This orientation was picked because it fits a small cell, and needn't be the one in which a real film grows. The 4H-SiC ends in a plane of 4 C. The next plane has 4 Ti, and the one over it 4 C. The bonds from the semiconductor to the contact, up to 1.2 times the sum of the covalent radii, are 12 C–Ti of 2.45 Å and 12 Si–Ti of 2.94 Å. The slab has 23 Å of the semiconductor under 16 Å of the contact. The contact's far face is held on the strained crystal's sites, and is bare. Hydrogen closes every bond of the semiconductor's far face. A thick or doped crystal would screen the semiconductor's polarisation, but this slab doesn't, so an electron's energy rises by 0.025 eV for each Å of depth. The learned potential PET-MAD searched over where the contact begins and how the two lie, and r²SCAN relaxed 3 of its lowest structures. The lowest of those was taken, with chemical potentials in the middle of their range. Short anneals with that potential then found no lower arrangement of the same atoms. The search may have missed a lower structure, and kept only abrupt ones, so any mixing or further reaction of the two crystals is left out. The structure wasn't compared with a measured one.", "definitions": "The segregation energy is that of the cell with Mo on the lowest site found at the interface, less that with it on the lowest found in one side's interior, both in place of Ti. It is negative where the dopant prefers the interface, which reaches from about 2.4 Å under the boundary to 3.9 Å over it. The boundary is the height at which 4H-SiC, below, meets TiC. The energies in sites count from that lowest site at the interface. Every cell is neutral and has one dopant, so in an interior too the dopants form a sheet. Its carriers can pass to the other side, 1 to 2 nm away, so that reference isn't a bulk crystal's at a set Fermi level. The shift is the doped cell's barrier for electrons less the clean cell's, from the electrostatic potential at the deep atoms of each side, so that it includes any band bending in the first 1 to 2 nm. The barrier for holes changes by as much the other way. A barrier lies between the Fermi level and a band edge of bulk 4H-SiC, and is negative where the Fermi level is in that band. Mo was also tried in place of Si, with DFT only where the potential put that near the lowest. Sites that replace different atoms are compared at the chemical potentials that the crystals SiC and TiC set. It wasn't tried in place of C or as an interstitial, where it may lie lower.", "warnings": ["Some of these results are doubtful; see the notes after them."], "dopant_density_in_1e14_per_cm2": 3.05, "segregation_energy_eV": {"from the interior of TiC": {"r2SCAN": 0.1, "HSE06": 0.05}}, "electron_barrier_shift_eV": {"r2SCAN": 0.17, "HSE06": 0.23}, "lowest_site_at_the_interface": {"relaxed_in": "r2SCAN", "place": "the third atomic layer of TiC", "sort": "in place of Ti", "height_over_the_boundary_A": 3.2, "neighbours": "6 C at 2.18 to 2.19 Å and 12 Ti at 2.93 to 3.08 Å", "replaces_atom": 57}, "barriers_eV": {"r2SCAN": {"clean": {"for electrons": 0.42, "for holes": 2.18}, "doped": {"for electrons": 0.59, "for holes": 2.01}}, "HSE06": {"clean": {"for electrons": 0.42, "for holes": 2.72}, "doped": {"for electrons": 0.65, "for holes": 2.49}}}, "at_a_lower_density_in_r2SCAN": {"dopant_density_in_1e14_per_cm2": 0.76, "segregation_energy_eV": {"from the interior of TiC": 0.16}, "electron_barrier_shift_eV": 0.05, "neighbours_at_the_interface": "6 C at 2.15 to 2.23 Å and 12 Ti at 2.91 to 3.11 Å"}, "sites": [{"relaxed_in": "r2SCAN", "place": "the first atomic layer of TiC", "sort": "in place of Ti", "height_over_the_boundary_A": 0.9, "neighbours": "6 C at 2.06 to 2.59 Å, 3 Si at 2.93 to 3.03 Å and 9 Ti at 2.93 to 3.19 Å", "replaces_atom": 55, "counts_as_the_interface": true, "energy_eV": {"r2SCAN": 0.82}, "electron_barrier_shift_eV": {"r2SCAN": 0.29}}, {"relaxed_in": "r2SCAN", "place": "the third atomic layer of TiC", "sort": "in place of Ti", "height_over_the_boundary_A": 3.2, "neighbours": "6 C at 2.18 to 2.19 Å and 12 Ti at 2.93 to 3.08 Å", "replaces_atom": 57, "counts_as_the_interface": true, "energy_eV": {"r2SCAN": 0.0, "HSE06": 0.0}, "electron_barrier_shift_eV": {"r2SCAN": 0.17, "HSE06": 0.23}}, {"relaxed_in": "r2SCAN", "place": "the interior of TiC", "sort": "in place of Ti", "height_over_the_boundary_A": 8.1, "neighbours": "6 C at 2.14 to 2.19 Å and 12 Ti at 3.05 to 3.09 Å", "replaces_atom": 106, "counts_as_the_interface": false, "energy_eV": {"r2SCAN": -0.1, "HSE06": -0.05}}], "change_in_an_electrons_potential_energy": {"about": "In r²SCAN, with the dopant on that lowest site: the median over the other atoms in slices of 4 Å, against the deep atoms of 4H-SiC.", "height_over_the_boundary_A": [-24, -22, -18, -15, -10, -5, -2, 2, 6, 10, 14, 17], "eV": [0.01, 0.01, 0.0, 0.0, -0.01, -0.02, -0.03, -0.21, -0.25, -0.18, -0.17, -0.16]}, "structures": {"about": "Cartesian positions in Å, both relaxed in r²SCAN. The doped one has the lowest site at the interface, and began from PET-MAD's relaxed structure. Atoms count from 1.", "cell": [[6.1552, 0.0, 0.0], [3.0776, 5.3306, 0.0], [0.0, 0.0, 55.5442]], "boundary_z": 32.15, "held_atoms": [6, 7, 14, 15, 22, 23, 30, 31, 33, 34, 35, 36, 118, 119, 125, 126, 132, 133, 139, 140], "clean": ["Si 9.221 5.322 15.537", "C 9.221 5.321 13.645", "Si 4.604 0.879 13.018", "C 4.604 0.879 11.133", "Si 3.065 1.767 10.498", "C 3.064 1.767 8.605", "Si 4.603 0.878 7.989", "C 4.605 0.880 16.171", "Si 7.683 2.657 15.537", "C 7.682 2.656 13.645", "Si 6.143 3.545 13.018", "C 6.142 3.544 11.133", "Si 4.604 4.432 10.498", "C 4.603 4.432 8.604", "Si 6.142 3.543 7.989", "C 6.144 3.545 16.171", "Si 6.144 5.322 15.537", "C 6.143 5.321 13.645", "Si 1.527 0.879 13.018", "C 1.526 0.879 11.133", "Si 6.142 1.767 10.498", "C 6.142 1.767 8.605", "Si 1.525 0.878 7.989", "C 1.528 0.880 16.171", "Si 4.605 2.657 15.537", "C 4.604 2.656 13.645", "Si 3.065 3.545 13.018", "C 3.065 3.544 11.133", "Si 7.681 4.432 10.498", "C 7.681 4.432 8.604", "Si 3.064 3.543 7.989", "C 3.066 3.545 16.171", "H 4.603 0.879 6.500", "H 6.142 3.544 6.500", "H 1.525 0.878 6.500", "H 3.064 3.544 6.500", "C 3.067 1.769 18.684", "Si 4.606 0.880 18.057", "C 4.606 4.434 18.684", "Si 6.145 3.545 18.056", "C 6.145 1.769 18.684", "Si 1.528 0.880 18.056", "C 7.683 4.434 18.684", "Si 3.067 3.545 18.057", "Si 9.224 5.324 25.614", "C 9.223 5.323 23.723", "Si 4.607 0.881 23.095", "C 4.606 0.881 21.210", "Si 3.068 1.769 20.576", "C 4.610 0.883 31.307", "Si 3.072 1.772 30.651", "C 3.070 1.770 28.759", "Si 4.608 0.882 28.135", "C 4.608 0.882 26.249", "Ti 7.701 2.667 32.985", "C 3.080 1.777 34.070", "Ti 6.160 3.555 35.390", "C 7.698 2.666 36.597", "Ti 4.620 4.443 37.843", "Si 7.685 2.658 25.614", "C 7.685 2.658 23.723", "Si 6.146 3.546 23.095", "C 6.145 3.546 21.210", "Si 4.606 4.434 20.576", "C 6.149 3.548 31.307", "Si 4.611 4.437 30.651", "C 4.608 4.436 28.759", "Si 6.147 3.547 28.135", "C 6.147 3.547 26.249", "Ti 9.239 5.333 32.985", "C 4.619 4.442 34.070", "Ti 4.621 0.890 35.390", "C 9.237 5.331 36.598", "Ti 3.081 1.778 37.843", "Si 6.146 5.324 25.614", "C 6.146 5.323 23.723", "Si 1.529 0.881 23.095", "C 1.529 0.881 21.210", "Si 6.145 1.769 20.576", "C 1.532 0.883 31.308", "Si 6.150 1.772 30.651", "C 6.147 1.770 28.759", "Si 1.531 0.882 28.135", "C 1.530 0.882 26.249", "Ti 4.623 2.668 32.985", "C 6.158 1.777 34.070", "Ti 3.082 3.555 35.390", "C 4.620 2.666 36.597", "Ti 7.697 4.443 37.843", "Si 4.608 2.658 25.614", "C 4.607 2.658 23.723", "Si 3.068 3.546 23.095", "C 3.068 3.546 21.210", "Si 7.684 4.434 20.576", "C 3.071 3.548 31.308", "Si 7.689 4.437 30.651", "C 7.686 4.436 28.759", "Si 3.070 3.547 28.135", "C 3.069 3.547 26.249", "Ti 6.162 5.333 32.985", "C 7.697 4.442 34.070", "Ti 1.543 0.890 35.390", "C 6.159 5.331 36.597", "Ti 6.159 1.778 37.843", "C 1.540 0.888 39.093", "Ti 4.616 2.664 40.321", "C 3.079 3.554 39.093", "Ti 6.155 5.329 40.321", "C 4.618 0.888 39.093", "Ti 7.694 2.664 40.321", "C 6.157 3.554 39.093", "Ti 9.232 5.329 40.321", "C 6.152 1.774 41.585", "Ti 3.070 3.548 42.807", "C 4.608 2.660 44.081", "Ti 7.678 4.432 45.299", "C 3.065 3.546 46.578", "Ti 6.136 5.319 47.799", "C 7.675 4.431 49.044", "C 7.691 4.440 41.585", "Ti 1.531 0.883 42.807", "C 6.147 5.325 44.081", "Ti 6.139 1.767 45.299", "C 1.526 0.881 46.578", "Ti 4.597 2.654 47.799", "C 6.136 1.766 49.044", "C 3.075 1.774 41.585", "Ti 6.147 3.548 42.807", "C 7.685 2.660 44.081", "Ti 4.600 4.432 45.299", "C 6.142 3.546 46.578", "Ti 9.214 5.319 47.799", "C 4.597 4.431 49.044", "C 4.614 4.440 41.585", "Ti 4.608 0.883 42.807", "C 9.224 5.325 44.081", "Ti 3.061 1.767 45.299", "C 4.604 0.881 46.577", "Ti 7.675 2.654 47.799", "C 3.059 1.766 49.044"], "doped": ["Si 9.224 5.323 15.520", "C 9.222 5.322 13.628", "Si 4.606 0.880 13.001", "C 4.605 0.879 11.115", "Si 3.066 1.768 10.480", "C 3.064 1.767 8.587", "Si 4.603 0.878 7.971", "C 4.607 0.881 16.155", "Si 7.685 2.657 15.520", "C 7.684 2.657 13.628", "Si 6.145 3.545 13.001", "C 6.143 3.545 11.115", "Si 4.604 4.433 10.480", "C 4.603 4.432 8.586", "Si 6.142 3.544 7.971", "C 6.146 3.546 16.155", "Si 6.146 5.323 15.520", "C 6.145 5.322 13.628", "Si 1.528 0.880 13.001", "C 1.527 0.879 11.115", "Si 6.143 1.768 10.480", "C 6.142 1.767 8.587", "Si 1.525 0.878 7.971", "C 1.530 0.881 16.155", "Si 4.607 2.657 15.520", "C 4.606 2.657 13.628", "Si 3.067 3.545 13.001", "C 3.066 3.545 11.115", "Si 7.682 4.433 10.480", "C 7.681 4.432 8.586", "Si 3.064 3.543 7.971", "C 3.069 3.546 16.155", "H 4.603 0.879 6.482", "H 6.142 3.544 6.482", "H 1.525 0.879 6.482", "H 3.064 3.544 6.482", "C 3.070 1.770 18.668", "Si 4.609 0.881 18.041", "C 4.609 4.435 18.668", "Si 6.148 3.547 18.041", "C 6.148 1.770 18.668", "Si 1.531 0.881 18.041", "C 7.687 4.435 18.668", "Si 3.070 3.547 18.041", "Si 9.230 5.326 25.598", "C 9.228 5.325 23.707", "Si 4.612 0.883 23.080", "C 4.610 0.883 21.195", "Si 3.071 1.771 20.560", "C 4.608 0.887 31.291", "Si 3.074 1.772 30.627", "C 3.077 1.774 28.736", "Si 4.615 0.885 28.120", "C 4.614 0.883 26.234", "Ti 7.679 2.654 32.979", "C 3.066 1.767 34.066", "Mo 6.145 3.545 35.317", "C 7.685 2.656 36.593", "Ti 4.610 4.433 37.839", "Si 7.691 2.661 25.600", "C 7.689 2.660 23.708", "Si 6.150 3.548 23.081", "C 6.149 3.548 21.195", "Si 4.610 4.436 20.560", "C 6.152 3.549 31.306", "Si 4.610 4.440 30.642", "C 4.615 4.438 28.747", "Si 6.153 3.550 28.122", "C 6.152 3.549 26.235", "Ti 9.214 5.317 33.010", "C 4.593 4.439 34.070", "Ti 4.610 0.878 35.377", "C 9.220 5.320 36.589", "Ti 3.066 1.768 37.818", "Si 6.152 5.326 25.600", "C 6.151 5.325 23.708", "Si 1.534 0.883 23.080", "C 1.533 0.882 21.194", "Si 6.149 1.771 20.560", "C 1.542 0.887 31.289", "Si 6.152 1.769 30.642", "C 6.154 1.774 28.747", "Si 1.537 0.885 28.120", "C 1.535 0.884 26.234", "Ti 4.602 2.654 32.974", "C 6.143 1.754 34.070", "Ti 3.067 3.549 35.376", "C 4.601 2.654 36.593", "Ti 7.680 4.432 37.836", "Si 4.613 2.661 25.600", "C 4.612 2.660 23.708", "Si 3.073 3.548 23.080", "C 3.072 3.548 21.195", "Si 7.688 4.436 20.560", "C 3.074 3.544 31.291", "Si 7.693 4.439 30.643", "C 7.691 4.438 28.748", "Si 3.076 3.550 28.120", "C 3.074 3.551 26.234", "Ti 6.141 5.319 32.979", "C 7.695 4.440 34.070", "Ti 1.520 0.875 35.371", "C 6.145 5.323 36.594", "Ti 6.146 1.772 37.839", "C 1.524 0.878 39.084", "Ti 4.604 2.656 40.321", "C 3.067 3.547 39.088", "Ti 6.147 5.326 40.323", "C 4.607 0.879 39.088", "Ti 7.687 2.657 40.323", "C 6.143 3.544 39.072", "Ti 9.223 5.323 40.316", "C 6.144 1.770 41.581", "Ti 3.066 3.547 42.811", "C 4.602 2.656 44.076", "Ti 7.677 4.432 45.300", "C 3.063 3.545 46.578", "Ti 6.136 5.320 47.799", "C 7.675 4.431 49.044", "C 7.680 4.433 41.578", "Ti 1.525 0.879 42.810", "C 6.142 5.323 44.079", "Ti 6.138 1.767 45.301", "C 1.524 0.879 46.576", "Ti 4.597 2.654 47.799", "C 6.136 1.766 49.044", "C 3.065 1.768 41.573", "Ti 6.142 3.545 42.808", "C 7.681 2.656 44.079", "Ti 4.600 4.432 45.301", "C 6.140 3.545 46.575", "Ti 9.214 5.320 47.799", "C 4.597 4.431 49.044", "C 4.606 4.433 41.581", "Ti 4.606 0.880 42.812", "C 9.219 5.321 44.074", "Ti 3.060 1.766 45.299", "C 4.602 0.879 46.578", "Ti 7.675 2.654 47.799", "C 3.059 1.766 49.044"]}, "notes_on_the_results": {"warnings": ["The clean cell has a built-in field, so its band edges are followed to the boundary, and in r²SCAN its barriers change by 0.02 eV for each Å by which that is placed differently."]}, "run_times": ["r²SCAN relaxation in our DFT code, 5 runs (140 atoms): 103 to 315 s each on 16 vCPUs (AMD EPYC).", "search of the dopant's sites with the learned potential PET-MAD (140 atoms): 159 s on 16 vCPUs (AMD EPYC).", "r²SCAN single point in our DFT code, 10 runs (140 atoms): 85 to 391 s each on 16 vCPUs (AMD EPYC).", "HSE06 single point in our DFT code, 6 runs (140 atoms): 245 to 416 s each on 32 vCPUs (AMD EPYC).", "r²SCAN relaxation in our DFT code, 3 runs (560 atoms): 181 to 878 s each on 32 vCPUs (AMD EPYC).", "r²SCAN single point in our DFT code, 3 runs (560 atoms): 313 to 767 s each on 32 vCPUs (AMD EPYC).", "r²SCAN band edges of a bulk crystal in our DFT code, 2 runs (8 atoms): 7 s each on 16 vCPUs (AMD EPYC).", "HSE06 band edges of a bulk crystal in our DFT code (8 atoms): 13 s on 16 vCPUs (AMD EPYC)."]}